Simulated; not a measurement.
{"reaction": "TiF4(PH3) → TiF4 + PH3", "what": "Loss of PH3 from tetrafluoro(phosphine)titanium as a neutral molecule, in the gas", "ligands": {"PH3": "phosphine"}, "about": "Each species is calculated as one uncharged molecule in vacuum, in its lowest form found, whatever its form in a real solid, liquid or vapour. Molecules are chosen to fill series, and some have never been made.", "series": ["Loss of PH3 from MF4(PH3) as a neutral molecule, in the gas", "Loss of L from TiF4L as a neutral molecule, in the gas", "Loss of PH3 from Ti(PH3)Z4 as a neutral molecule, in the gas"], "method": {"program": "The DFT code, in Gaussian basis sets, with all electrons and scalar relativity (X2C).", "structures": "Shapes, conformers and spins were searched with the learned potential OrbMol-v2. The lowest few of each spin were then relaxed in PBE0-D3(BJ), which also gave the harmonic vibrations. That used x2c-TZVPPall on C and H, and the energies' basis on other atoms.", "energies": "Single points on those structures, each with a search for lower electronic states, in x2c-TZVPPall (quadruple zeta from K on) with added diffuse functions, and with no counterpoise correction. Open shells are unrestricted, and so is a singlet where that lowers it. Each species has the spin that is lowest in ωB97M-V, which is the main method. ωB97M(2) is a double hybrid.", "CCSD(T)": "On restricted Hartree–Fock orbitals, in x2c-TZVPPall, plus MP2's change on going to x2c-QZVPPall with added diffuse functions. Hf to Hg instead have cc-pwCVTZ-PP and cc-pwCVQZ-PP, with core potentials. The valence is correlated, with any shells just under it, and the rest is frozen. It isn't extrapolated to a complete basis.", "thermal_terms": "An ideal gas at 1 bar, of rigid rotors with PBE0-D3(BJ)'s unscaled harmonic vibrations. The entropy of modes under about 100 cm⁻¹ is damped by Grimme's formula. Only one conformer counts, so entropies and free energies of floppy molecules are rough. All the methods share these terms, and the spin–orbit shift.", "charges_and_bond_orders": "Intrinsic charges and spin populations come from the DFT code's own form of intrinsic atomic orbitals, and bond orders are Wiberg–Mayer indices in similar orbitals.", "spin_orbit_coupling": "Only degenerate radicals' first-order lowering is counted, from their PBE0 orbitals, or for a free atom from the DFT code's built-in PBE atom."}, "check_against_measurements": "This reaction counts as unchecked, as the check had too few cases like it. On 25 measured binding enthalpies of neutral ligands (mostly CO on transition metals, and amines and ethers on group 13), ωB97M-V is off by a mean of 13 kJ/mol (12%), and misses the marks that were set beforehand.", "check_of_the_search": "Of 139 random reactions that were searched again, with 2.5 times the effort and other random starts, 0 of 263 species and 2 of 32 saddles came out over 4 kJ/mol lower. The largest fall in a barrier was 41 kJ/mol (13%). The reaction enthalpies moved by a mean of 0.1 kJ/mol (0.04%). That leaves out 1 whose repeat hadn't ended.", "products_less_reactants": {"enthalpy_at_298_K_kJ_per_mol": {"ωB97M-V": 17.3, "PBE0-D3(BJ)": 21.0, "r²SCAN-D4": 20.7, "ωB97M(2)": 19.8, "CCSD(T)": 20.9}, "agreement": "The 5 values agree on its sign. They span 4 kJ/mol, or 21% of ωB97M-V's.", "its_parts_kJ_per_mol": {"ωB97M-V electronic energy": 23.4, "spin–orbit shift": 0.0, "PBE0-D3(BJ) zero-point energy": -5.8, "heating to 298 K": -0.2}, "PBE0-D3(BJ)_entropy_at_298_K_J_per_mol_K": 121, "ωB97M-V_Gibbs_energy_at_1_bar_kJ_per_mol": {"298 K": -19, "500 K": -45, "700 K": -70}, "D3(BJ)_dispersion's_part_of_PBE0's_value_kJ_per_mol": 7.9}, "the_broken_bond_in_PBE0-D3(BJ)": {"ligand": "PH3", "distances_Å": {"Ti–P": 2.892}, "bond_order": 0.26, "relaxed_force_constant_N_per_m": 22, "ligand's_intrinsic_charge_e": 0.14, "ligand's_Bader_charge_e": 0.1, "electronic_energy_to_part_the_unrelaxed_fragments_kJ_per_mol": 50, "their_relaxation_afterwards_kJ_per_mol": {"the rest": -20, "the ligand": -3}}, "ceilings_on_the_rate": {"method": "A rough ceiling, as no path was searched: the equilibrium constant, times the rate at which the two products would rejoin if every collision of hard spheres 5 Å across did so, and at most kT/h. A barrier to rejoining, a change of spin or the need to line up makes the real rate lower, perhaps by powers of ten. It's the forward rate alone, in the high-pressure limit, so a small molecule at a reactor's pressure can be far slower, and a surface far faster. The rates aren't checked against measurements, and an error of 10 kJ/mol changes one 8-fold at 300 °C. The methods share their entropies, whose error can be tenfold too, and isn't in the spread.", "200 °C": "In every method it's at the cap that kT/h sets, 10^13.0 per s, so the energies don't limit it.", "300 °C": "In every method it's at the cap that kT/h sets, 10^13.1 per s, so the energies don't limit it.", "400 °C": "In every method it's at the cap that kT/h sets, 10^13.1 per s, so the energies don't limit it."}, "species": [{"species": "TiF4(PH3)", "name": "tetrafluoro(phosphine)titanium", "formula": "H3F4PTi", "spin": "singlet", "starts_relaxed": {"by the learned potential": 32, "by DFT, until clearly higher": 4}, "in_PBE0-D3(BJ)": {"bonds_to_the_centre": [{"ligand": "F", "count": 3, "distances_Å": {"Ti–F": 1.758}, "bond_order": 0.85, "relaxed_force_constant_N_per_m": 410, "ligand's_intrinsic_charge_e": -0.47}, {"ligand": "F", "count": 1, "distances_Å": {"Ti–F": 1.748}, "bond_order": 0.89, "relaxed_force_constant_N_per_m": 443, "ligand's_intrinsic_charge_e": -0.44}, {"ligand": "PH3", "count": 1, "distances_Å": {"Ti–P": 2.892}, "bond_order": 0.26, "relaxed_force_constant_N_per_m": 22, "ligand's_intrinsic_charge_e": 0.14}], "angles_degrees": {"F–Ti–F": [101, 116], "F–Ti–P": [79, 180]}, "centre's_charge_e": {"intrinsic": 1.72, "Bader": 2.46}, "dipole_moment_D": 3.85, "highest_filled_level_eV": -8.94, "orbital_gap_eV": 6.38, "zero_point_energy_kJ_per_mol": 93.7, "entropy_at_298_K_J_per_mol_K": 396, "strongest_harmonic_infrared_bands_[cm⁻¹,km/mol]": [[249, 72], [750, 381], [776, 469], [990, 31], [2472, 31]], "atoms_Å": "Ti 0.000 0.000 0.000; F 0.640 0.442 -1.577; F 0.276 1.475 0.897; F -1.748 -0.148 0.122; F 0.951 -1.144 0.938; P -0.449 -2.441 -1.484; H 0.644 -3.125 -2.059; H -1.039 -3.555 -0.851; H -1.273 -2.434 -2.630"}}, {"species": "TiF4", "name": "titanium tetrafluoride", "formula": "F4Ti", "spin": "singlet", "starts_relaxed": {"by the learned potential": 16, "by DFT, until clearly higher": 3}, "in_PBE0-D3(BJ)": {"bonds_to_the_centre": [{"ligand": "F", "count": 4, "distances_Å": {"Ti–F": 1.741}, "bond_order": 0.9, "relaxed_force_constant_N_per_m": 475, "ligand's_intrinsic_charge_e": -0.45}], "angles_degrees": {"F–Ti–F": [109]}, "centre's_charge_e": {"intrinsic": 1.79, "Bader": 2.48}, "dipole_moment_D": 0.0, "highest_filled_level_eV": -12.5, "orbital_gap_eV": 9.49, "zero_point_energy_kJ_per_mol": 25.0, "entropy_at_298_K_J_per_mol_K": 307, "strongest_harmonic_infrared_bands_[cm⁻¹,km/mol]": [[219, 54], [805, 778]], "atoms_Å": "Ti 0.000 0.000 0.000; F 1.258 -0.965 -0.717; F 0.548 1.645 0.156; F -0.392 -0.633 1.573; F -1.415 -0.046 -1.013"}}, {"species": "PH3", "name": "phosphine", "formula": "H3P", "smiles": "P", "spin": "singlet"}], "run_times": ["search over shapes, conformers and spins, with the learned potential OrbMol-v2, 3 runs (4 to 9 atoms): 8 to 60 s each on 4 vCPUs (AMD EPYC).", "PBE0-D3(BJ) relaxations and vibrations, in the DFT code, 3 runs (4 to 9 atoms): 8 to 355 s each on 4 vCPUs (AMD EPYC).", "single points in four functionals, with PBE0's charges and bond orders, in the DFT code, 3 runs (4 to 9 atoms): 8 to 92 s each on 4 vCPUs (AMD EPYC).", "CCSD(T) in a triple-zeta basis, and MP2 in a quadruple-zeta one, in the DFT code (9 atoms): 56 s on 16 vCPUs (AMD EPYC).", "CCSD(T) in a triple-zeta basis, and MP2 in a quadruple-zeta one, in the DFT code (5 atoms): 19 s on 8 vCPUs (AMD EPYC).", "CCSD(T) in a triple-zeta basis, and MP2 in a quadruple-zeta one, in the DFT code (4 atoms): 4 s on 4 vCPUs (AMD EPYC).", "PBE0-D3(BJ) single points of the two unrelaxed fragments, in the DFT code (5 atoms): 9 s on 4 vCPUs (AMD EPYC)."]}